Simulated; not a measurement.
{"formula": "ZrNiSb", "space_group": "Pnma", "property": "plasma frequency and Fermi velocity", "method": {"name": "r²SCAN", "program": "The DFT code and BoltzTraP2 26.3.1", "known_error": "In our tests on 28 metals, its plasma frequencies missed the measured ones by 13% in the median and were mostly too high, most of all in the magnets Fe and FeSn, at 1.7 and 2.6 times the measured."}, "notes": ["BoltzTraP2 interpolated the bands from 425 irreducible k-points. The sums over the Fermi surface are at 300 K, without spin–orbit coupling. The plasma frequency is Drude's, unscreened. All electrons are taken to have one mean free path λ, which isn't calculated. Correlations that make electrons heavier are left out."], "values": {"plasma_frequency_eV": 2.8, "rms_fermi_velocity_1e5_m_per_s": 3.36, "resistivity_times_mean_free_path_1e-16_ohm_m2": 21.7, "lowest_plasma_frequency_eV": 2.33, "highest_plasma_frequency_eV": 3.39, "resistivity_times_mean_free_path_along_best_axis_1e-16_ohm_m2": 15.6, "resistivity_times_mean_free_path_along_worst_axis_1e-16_ohm_m2": 30.4}, "structure": {"cell": {"a": 6.757, "b": 4.154, "c": 7.609}, "sites": [["Zr", "4c", 0.0002, 0.25, 0.1935], ["Ni", "4c", 0.3196, 0.25, 0.9112], ["Sb", "4c", 0.2064, 0.25, 0.5923]], "relaxed_in": "r²SCAN", "starting_structure": "a calculated one from the Materials Project"}, "ground_state": {"method": "r²SCAN", "program": "dft", "energy_above_hull_meV_per_atom": 42, "magnetic_order": "none"}, "notes_on_the_results": {"notes": ["The plasma frequency is 3.39 eV along a, 2.57 along b and 2.33 along c, with a root mean square of 2.80.", "The resistivity times λ is 15.6 × 10⁻¹⁶ Ω m² along a, 24.4 along b and 30.4 along c, with a harmonic mean of 21.7."]}, "run_times": {"this_property": ["r²SCAN single point with band energies, 5 runs (12 atoms, 224 k-points): from 11 s (bands at 69 k-points) to 24 s (bands at 425 k-points) on 16 vCPUs, summing to 95 s.", "BoltzTraP2, band interpolation and Boltzmann transport, 3 runs (12 atoms, 6 bands): from 2 s (69 irreducible k-points) to 3 s (425 irreducible k-points) on 4 vCPUs (AMD EPYC), summing to 7 s.", "Together these used 26 vCPU-minutes."]}}